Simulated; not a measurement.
{"formula": "Cr2Ga0.25Al0.75C", "space_group": "P6_3/mmc", "property": "random alloy", "of": {"alloy": "Cr2Ga1-xAlxC", "x": 0.75}, "method": {"name": "r²SCAN on a special quasirandom cell of 64 atoms, at 0 K and without the entropy of mixing", "program": "The DFT code, and icet 4.0 for the arrangement", "known_error": "We have no test on such alloys, and in our tests on eight alloys of two metals, the mixing energy missed the measured or fitted one by 17 meV per atom on average, and by 48 in Cu–Au."}, "notes": ["In our tests on metals, r²SCAN made strong magnets' moments 14% too large on average, and gave moments to many that have no magnetic order, which can also shift a mixing energy.", "The cell holds only 4 Ga atoms, so it is a rough stand-in for a random alloy.", "The distances are means over each shared site's 12 nearest atoms.", "r²SCAN puts the magnetic metals Cr, Fe and Co too low in energy beside many of their compounds, so one that has been made can seem unstable, most of all where that element is among its competing phases. In our tests, the formation energies of CoSb, Co₂P, Zr₂Co, HfCo₂, FeGe, FeSi and Cr₃Si lay about 0.1 to 0.2 eV per atom above measured ones, but those of Pt's alloys with Cr or Fe (CrPt₃, FePt, FePt₃ and Fe₃Pt) lay about as far below."], "caution": "Some of these results are doubtful; see the notes after them.", "values": {"mixing_energy_meV_per_atom": 2.9, "interaction_parameter_eV_per_shared_site": 0.061, "formation_energy_eV_per_atom": -0.122, "net_spin_moment_μB_per_atom": 0.0, "mean_sizes_of_spin_moments_in_atomic_spheres_μB": {"Cr": 1.35, "C": 0.1}, "density_g_per_cm3": 5.66, "volume_Å3_per_atom": 11.28, "volume_above_vegards_law_percent": -1.2, "mean_nearest_neighbour_distances_Å": {"Cr–Ga": 2.66, "Cr–Al": 2.67, "Ga–Ga": 2.89, "Ga–Al": 2.86, "Al–Al": 2.86}}, "structure": {"cell": {"a": 2.858, "c": 12.758}, "sites": [["Cr", "4f", "1/3", "2/3", 0.5859], [{"Ga": 0.25, "Al": 0.75}, "2c", "1/3", "2/3", 0.25], ["C", "2a", 0, 0, 0]], "relaxed_in": "r²SCAN", "starting_structure": "one between the relaxed Cr2GaC and Cr2AlC, both begun in the structure of Cr2GaC, which is a calculated one from the Materials Project"}, "ground_state": {"method": "r²SCAN", "program": "dft", "energy_above_hull_meV_per_atom": 3}, "notes_on_the_results": {"notes": ["Those differ slightly, which adds to the error of any difference between the runs, and can by itself fail a check.", "The mixing energy takes the end members on the cell's own k-points, and would be 2.8 meV per atom with them on their usual meshes. In our tests on small cells of metals, the k-points left errors of up to 4 meV per atom in the mixing energy.", "The cell's spins were started in the antiferromagnetic order that was found for Cr2AlC. No other start was tried, so a lower state may exist, and a real alloy's spins may be disordered. The mixing energy is taken from each end member's own lowest state, which for Cr2GaC is antiferromagnetic.", "The structure is the supercell's average, in Cr2GaC's symmetry, and the atoms lie up to 0.05 Å from its sites. A learned potential took the relaxation's first steps, and DFT finished it.", "The formation energy is relative to antiferromagnetic bcc Cr, fcc Al, α-Ga and graphite."]}, "run_times": {"this_property": ["r²SCAN single point, 17 runs (8 atoms): from 6 s (128 k-points, spin-polarised) to 20 s (1,156 k-points, spin-polarised) on 4 vCPUs (AMD EPYC), summing to 3.7 min.", "r²SCAN single point, 5 runs (16 atoms, spin-polarised, light settings): from 6 s (294 k-points) to 20 s (392 k-points) on 16 vCPUs (AMD EPYC), summing to 61 s.", "r²SCAN relaxation (8 atoms, 507 k-points, spin-polarised, 9 steps): 27 s on 4 vCPUs (Intel Xeon 6975P-C).", "r²SCAN relaxation, 6 runs (spin-polarised): from 11 s (8 atoms, 507 k-points, 5 steps) to 26 s (16 atoms, 216 k-points, 7 steps) on 16 vCPUs (AMD EPYC), summing to 92 s.", "r²SCAN relaxation, with its SCF unconverged, 2 runs (8 atoms, 507 k-points, spin-polarised): 39 to 58 s each on 16 vCPUs (AMD EPYC).", "r²SCAN relaxation, 2 runs (8 atoms, 507 k-points, spin-polarised): 70 s (5 steps) and 3.0 min (6 steps) on 16 vCPUs (AMD EPYC).", "r²SCAN single point with band energies (8 atoms, 1,156 k-points, bands at 216 k-points, spin-polarised): 17 s on 16 vCPUs (AMD EPYC).", "The learned potential PET-OMat, first guess at the structure, which DFT may not use (8 atoms): 8 s on 4 vCPUs (AMD EPYC).", "r²SCAN single point, 13 runs (8 atoms): from 6 s (588 k-points, light settings) to 2.6 min (1,176 k-points, spin-polarised) on 4 vCPUs, summing to 4.9 min.", "r²SCAN single point, 10 runs (spin-polarised): from 7 s (16 atoms, 294 k-points, light settings) to 5.4 min (64 atoms, 147 k-points) on 16 vCPUs (AMD EPYC), summing to 7.6 min.", "r²SCAN relaxation, 7 runs (spin-polarised): from 10 s (8 atoms, 507 k-points, 7 steps) to 5.0 min (64 atoms, 64 k-points, 7 steps) on 16 vCPUs, summing to 6.7 min.", "r²SCAN single point (8 atoms, 588 k-points, spin-polarised, light settings): 3.9 min on 4 vCPUs (AMD EPYC).", "r²SCAN single point with band energies (16 atoms, 504 k-points, bands at 222 k-points, spin-polarised): 17 s on 16 vCPUs (AMD EPYC).", "The learned potential PET-OMat, relaxations of the shaken end members, with the choice of their supercell (64 atoms): 20 s on 4 vCPUs (AMD EPYC).", "icet and the learned potential PET-OMat, search for a special quasirandom structure, and its relaxation to start DFT from (64 atoms): 17 s on 4 vCPUs (AMD EPYC).", "Together these used 7.1 vCPU-hours.", "Its runs, timed or not, include those on its pure end members."]}}